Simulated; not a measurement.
{"formula": "Li2CaSiO4", "space_group": "I-42m", "property": "Seebeck coefficient against doping and temperature", "of": {"carriers": "holes"}, "method": {"name": "Boltzmann equation at a constant relaxation time, on r²SCAN's bands with spin–orbit coupling", "program": "The DFT code and BoltzTraP2 26.3.1", "known_error": "In our only tests with gaps over 1 eV in r²SCAN, on three oxides and TiCoSb, whose gaps reach 2.2 eV, it fell short of all 14 measured coefficients, typically by a third."}, "notes": ["BoltzTraP2 interpolated the bands from 119 k-points that symmetry leaves distinct, and misses further points near the edges by about 1 meV.", "Each mass is that of one parabolic band with as many holes and the same conductivity or Seebeck coefficient.", "The values without an axis are for grains of all orientations side by side.", "While one sign of carrier conducts, the coefficient depends on how the relaxation time changes with energy, and not on its length. The second set of values has scattering in proportion to the density of states, which in doped crystals missed measurements by more, nearly always falling short, and sometimes had the wrong sign.", "Doping only moves the Fermi level in the static crystal's bands, which is crude at 10²¹ per cm³. Phonon drag and polarons are left out, and whether the crystal can be so doped or so heated isn't calculated.", "The remaining notes are on the crystal's structure and ground state.", "The gap in r²SCAN is typically 20 to 30% too narrow, by our tests."], "caution": "Some of these results are doubtful; see the notes after them.", "values": {"net_doping_per_cm3": [1e+18, 1e+19, 1e+20, 1e+21], "seebeck_coefficient_microvolt_per_K": {"300 K": [624, 427, 240, 119], "600 K": [773, 575, 381, 210], "900 K": [848, 649, 452, 263]}, "seebeck_coefficient_with_scattering_by_density_of_states_microvolt_per_K": {"300 K": [546, 348, 162, 30], "600 K": [658, 460, 265, 98], "900 K": [738, 539, 343, 162]}, "seebeck_coefficient_by_axis_microvolt_per_K": {"a": {"300 K": [626, 429, 241, 117], "600 K": [768, 570, 375, 203], "900 K": [840, 641, 444, 255]}, "c": {"300 K": [621, 424, 237, 125], "600 K": [783, 585, 391, 224], "900 K": [861, 663, 466, 277]}}, "conductivity_over_relaxation_time_1e18_per_ohm_m_s": {"300 K": [0.0099, 0.099, 0.96, 8.2], "600 K": [0.008, 0.079, 0.79, 7.2], "900 K": [0.0065, 0.065, 0.65, 6.1]}, "conductivity_over_relaxation_time_by_axis_1e18_per_ohm_m_s": {"a": {"300 K": [0.0098, 0.098, 0.95, 8.2], "600 K": [0.0078, 0.078, 0.77, 7.0], "900 K": [0.0062, 0.061, 0.61, 5.8]}, "c": {"300 K": [0.01, 0.1, 0.97, 8.1], "600 K": [0.0083, 0.083, 0.82, 7.7], "900 K": [0.0072, 0.072, 0.71, 6.9]}}, "fermi_level_below_the_valence_band_top_eV": {"300 K": [-0.12, -0.06, 0.01, 0.11], "600 K": [-0.32, -0.2, -0.07, 0.06], "900 K": [-0.55, -0.37, -0.19, 0.0]}, "conductivity_mass_in_electron_masses": {"300 K": [2.8, 2.8, 2.9, 3.5], "600 K": [3.5, 3.5, 3.6, 3.9], "900 K": [4.3, 4.3, 4.4, 4.6]}, "seebeck_mass_in_electron_masses": {"300 K": [2.8, 2.8, 2.9, 4.5], "600 K": [4.4, 4.4, 4.5, 5.2], "900 K": [5.2, 5.2, 5.2, 5.4]}, "highest_power_factor_over_relaxation_time_1e10_W_per_m_K2_s": {"300 K": 12, "600 K": 32, "900 K": 43}, "doping_at_that_power_factor_per_cm3": {"300 K": 1e+21, "600 K": 1e+21, "900 K": 1e+21}, "seebeck_coefficient_at_that_power_factor_microvolt_per_K": {"300 K": 119, "600 K": 210, "900 K": 263}, "gap_of_these_bands_eV": 6.22}, "structure": {"cell": {"a": 5.029, "c": 6.459}, "sites": [["Li", "4d", 0, 0.5, 0.25], ["Ca", "2a", 0, 0, 0], ["Si", "2b", 0, 0, 0.5], ["O", "8i", 0.1905, 0.1905, 0.3571]], "relaxed_in": "r²SCAN", "starting_structure": "a measured one from the Crystallography Open Database"}, "ground_state": {"method": "r²SCAN", "program": "dft", "energy_above_hull_meV_per_atom": 0, "magnetic_order": "none"}, "notes_on_the_results": {"notes": ["The bands have a gap of 6.22 eV, against a gap of 6.22 eV without spin–orbit coupling.", "Within 0.3 eV of their top, the valence bands have maxima at the zone-boundary point k = (0, 0, 1) (one valley), at the zone-boundary point k = (0.5, 0.5, 0) (2 valleys, 0.14 eV lower) and at the zone-boundary point k = (0, 0, 1) (one valley, shared by 2 bands, 0.26 eV lower). Here k is in the reciprocal axes of the conventional cell. Valleys with a barrier of under 15 meV between them count as one.", "The highest power factor is sought among the dopings of 10¹⁷ to 10²¹ per cm³ that give the coefficient the carriers' own sign, and leave the Fermi level within 0.5 eV of the gap. At 300, 600 and 900 K it is still rising at one of those limits."]}, "run_times": {"this_property": ["r²SCAN+SOC single point with band energies, 2 runs (8 atoms, 5×5×5 k-mesh): 9 s (bands at 84 k-points) and 13 s (bands at 59 k-points) on 16 vCPUs (Intel Xeon).", "r²SCAN+SOC single point with band energies (8 atoms, 5×5×5 k-mesh, bands at 16 k-points): 15 s on 4 vCPUs (Intel Xeon).", "BoltzTraP2, band interpolation and Boltzmann transport (8 atoms, 16 bands, 119 irreducible k-points): 15 s on 4 vCPUs (AMD EPYC).", "BoltzTraP2, band interpolation and search for valleys (8 atoms, 16 bands, 119 irreducible k-points): 5 s on 4 vCPUs (AMD EPYC).", "Together these used 8.2 vCPU-minutes."]}}